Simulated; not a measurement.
{"formula": "Cu3TaTeSe3", "space_group": "R3m", "property": "Pockels effect", "method": {"name": "r²SCAN perturbation theory for χ⁽²⁾, the Raman tensors, the Born charges and the vibrations at Γ, in a clamped cell at 0 K and at low optical frequency", "program": "The DFT code, with our own scripts for combining those by Veithen, Gonze and Ghosez's formula", "known_error": "In our tests on ten bulk crystals with gaps over 1.5 eV in r²SCAN, a main entry was typically 16% from the measured one and 0.6 to 1.3 times it, but three or four times off against films of AlN and GaN, and other entries were rougher."}, "notes": ["r is in Voigt's notation, with x along a and z along c. Symmetry gives the entries that aren't listed, and all change sign in the inverted crystal.", "Each largest value is over all polarisations of the light and directions of the field. The field's sense, which isn't given, is the one that makes r positive, and its parts' signs follow that.", "A field E changes the refractive index n by −n³rE/2.", "Copper's filled 3d levels lie too high in r²SCAN, which often makes the gap far too narrow, so the electrons' response may be several times too large.", "The values leave out spin–orbit coupling.", "The remaining notes are on the crystal's structure and ground state.", "r²SCAN puts Cu's and Ag's filled d levels too high, so such a compound's gap is typically 0.6 to 1.1 eV too narrow, and can close."], "values": {"largest_r_pm_per_V": 1.39, "largest_n3r_pm_per_V": 26.7, "largest_n3r_over_the_permittivity_along_the_field_pm_per_V": 3.61, "of_the_largest_r": {"light_polarised": "along c", "field": "along c", "electrons_part_pm_per_V": 1.48, "ions_part_pm_per_V": -0.09, "clamped_permittivity_along_the_field": 7.38, "vibrations_that_give_most": [{"frequency_cm-1": 261, "part_pm_per_V": 0.36, "kinetic_energy": "68% on Se and 23% on Ta"}, {"frequency_cm-1": 216, "part_pm_per_V": -0.31, "kinetic_energy": "49% on Te, 26% on Se and 18% on Ta"}, {"frequency_cm-1": 116, "part_pm_per_V": -0.15, "kinetic_energy": "29% on Se, 26% on Te, 22% on Ta and 22% on Cu"}]}, "r_pm_per_V": {"r33": -1.39, "r13": 0.79, "r51": 0.57, "r22": 0.2}, "electrons_parts_pm_per_V": {"r33": -1.48, "r13": 0.88, "r51": 0.85, "r22": 0.27}, "ions_parts_pm_per_V": {"r33": 0.09, "r13": -0.09, "r51": -0.28, "r22": -0.07}, "refractive_indices_for_light_polarised": {"across c": 2.642, "along c": 2.677}}, "structure": {"cell": {"a": 8.197, "c": 9.766}, "sites": [["Cu", "9b", 0.1654, 0.8346, 0], ["Ta", "3a", 0, 0, 0.1674], ["Te", "3a", 0, 0, 0.4388], ["Se", "9b", 0.1716, 0.8284, 0.7498]], "relaxed_in": "r²SCAN", "starting_structure": "a guess, made by putting other elements into another crystal's structure, and relaxing or resizing it with learned potentials"}, "ground_state": {"method": "r²SCAN", "program": "dft", "energy_above_hull_meV_per_atom": 0, "magnetic_order": "none"}, "notes_on_the_results": {"notes": ["The electrons' response keeps r²SCAN's own gap, which is about 1.6 eV on its k-mesh, though a mesh can miss the band edges. The cell is clamped, as above its acoustic resonances, so the part that a piezoelectric strain adds is left out.", "The product n³r is largest for about the same light and field as r.", "The ratio of n³r to the clamped permittivity along the field is largest for about the same light and field as r."]}, "run_times": {"this_property": ["r²SCAN DFPT Raman tensors and χ⁽²⁾ with their ground state (8 atoms, 4×4×4 k-mesh, 6×6×6 k-mesh for the density and further k-points of its own for the field's response): 98 s on 16 vCPUs (AMD EPYC).", "r²SCAN DFPT Γ-point phonons, permittivity and Born charges with their ground state (8 atoms, 108 k-points, further k-points of its own for the field's response): 37 s on 16 vCPUs (AMD EPYC).", "Together these used 36 vCPU-minutes."]}}